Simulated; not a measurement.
{"material": "amorphous Si₃N₄", "defect": "Ca in place of Si", "method": "These results are calculated by density functional theory, in the hybrid HSE06 unless a key names another functional. The film is modelled by 6 periodic cells, with no surface, which were chosen from 32 for a low energy, a wide gap and few dangling bonds. First learned NEP potentials quenched them from the melt at about 20 K/ps and a chosen density, with springs against gas molecules, and the learned PET-MAD-S 1.6 annealed those. r²SCAN then aged each by keeping whichever of over 100 local disturbances lowered it, and r²SCAN+rVV10 relaxed it to zero stress. Plain r²SCAN then relaxed its atoms once more. Each site is a random Si atom of a cell. The film only relaxes about the defect, and isn't melted or annealed with it, so an impurity that was there during growth may be bonded otherwise. Our plane-wave PAW DFT code relaxed each charge at fixed volume and spin, first in r²SCAN (500 eV) from distorted starts and from the neighbouring charges' structures, and then in HSE06 (450 eV) from the best of those, at Γ. Spin–orbit coupling and zero-point motion are left out. Charged cells have Kumagai and Oba's correction, and vertical levels that of Gake et al., both in our own code, with the film's dielectric constants from perturbation theory in r²SCAN, at Γ in one to three of its cells. A carrier that is trapped away from the defect gets a point charge of its own, even in a neutral cell. Where such a neutral has one pair and no spin, the defect's point charge is shifted by the dipole of the ions' moves. With a distant carrier the correction is rough, and can be off by more than the error stated below.", "known_error": "In our tests, mostly on vacancies, H and main-group guests in oxides and nitrides, a site's thermodynamic level in HSE06 moved by 0.05 eV in VASP at the same structures (root mean square), by 0.2 in a cell four times as large, and by 0.2 with 60% more starts, which moved a mean of six sites by 0.1. Most hardly moved, and a few by 1 eV or more. Those starts moved HSE06's vertical levels by 0.4 eV, and formation energies in both HSE06 and r²SCAN by 0.2, apart from two sites in Si₃N₄. Where we compared them, HSE06's gaps of such cells lay from about 1.5 eV under measured ones (SiO₂ and AlN) to about 1 over (Nb₂O₅), so whether a level near an edge is in a real film's gap isn't settled.", "check_against_measurements": "We found no measured level of an identified defect in an amorphous nitride. In HSE06, eleven vertical levels in amorphous oxides were 0.9 eV from measured absorption, photoemission and detrapping energies (root mean square), which misses our bar of 0.6, though an absorption also has the attraction that these leave out. The error in a change was 1.2 eV, against 2.1 for predicting none. HSE06's thermodynamic levels in two silicate glasses failed against redox potentials in melts: under 80% of pairs were in order, and changes were worse than predicting none. A melt compensates each charge and these cells don't, and the errors follow the defect's charge, by about 1 eV for each unit.", "definitions": "A level is the Fermi level at which two relaxed charges are equal in energy, whatever barrier lies between them. A vertical level keeps the atoms of its first charge, and has no attraction between electron and hole. Each method's edges are its own highest filled and lowest empty levels of the same cell with nothing added. They can be tail states, and they and the film's own traps can lie on the miscoordinated atoms that a fast quench leaves. U is the level at which a charge gains an electron less that at which it loses one. It is given only at sites where every carrier is on or beside the defect, and the spin on the Ca changes in both steps with no bond between anions made or broken, so its mean needn't be the difference of the mean levels. A carrier counts as spread if under about half of it lies in a sphere of 15 atoms' volume. So small a cell can't hold a shallow, hydrogen-like state. A state with no unpaired electron is spin-restricted. Each method has its own state of each charge, which is the lowest that it found before any correction, except that one with a spread carrier has to be 0.7 eV lower to count, and one with a carrier trapped elsewhere 0.5 eV. Charges that weren't tried can be lower, as the film itself can trap further carriers. A bond is any contact within 0.45 Å of the covalent radii's sum that no third atom bridges at over 80°. But two cations, or two anions, that have two N or O neighbours in common count as bonded only if they share a filled orbital near the gap. Formation energies have the Fermi level at the method's own valence edge, and exchange atoms with fcc Ca and Si. They leave out what the glass itself gained, where undoing the defect shows a gain. If the Ca held all the change, its formal valence would be the charge plus 4. An atom's spin or share is that in its Voronoi cell. Where a state lists contacts between the film's cations, two that have an N or O neighbour in common appear only if they share a filled orbital near the gap. A real bond can be missing from that list.", "charges_tried": ["0", "−1", "−2"], "site": "6 of 6", "place_angstrom": [5.44, 9.52, 8.44], "bonds_of_the_Si_that_was_there_in_r2scan": "N at 1.70, N at 1.73, N at 1.74, N at 1.94 Å", "the_host_cells_atoms_by_number_of_bonds_in_r2scan": {"N": {"2": 1, "3": 60, "4": 3}, "Si": {"4": 46, "5": 2}}, "structure_before_relaxing_made_from_the_r2scan_host": {"lattice_angstrom": [[10.866, -0.088, 0.295], [-0.088, 10.494, 0.04], [0.295, 0.04, 10.724]], "positions_angstrom": {"N1": [0.56, 8.47, 8.02], "N2": [6.77, 1.31, 4.65], "N3": [5.46, 4.02, 6.15], "N4": [11.08, 0.32, 6.67], "N5": [6.6, 5.44, 7.87], "N6": [0.58, 2.93, 6.94], "N7": [1.44, 10.17, 0.39], "N8": [7.88, 6.0, 10.3], "N9": [8.5, 2.17, 2.71], "N10": [9.16, 0.1, 4.57], "N11": [7.4, 5.54, 5.11], "N12": [8.8, 4.0, 6.97], "N13": [10.14, 1.67, 0.5], "N14": [2.56, 9.46, 6.2], "N15": [0.53, 8.18, 5.36], "N16": [10.78, 8.97, 2.85], "N17": [2.85, 3.93, 5.92], "N18": [7.27, 5.29, 2.46], "N19": [3.77, 9.6, 8.88], "N20": [6.74, 8.08, 8.52], "N21": [9.9, 2.83, 4.82], "N22": [2.49, 5.02, 10.79], "N23": [3.82, 8.86, 0.98], "N24": [2.73, 0.16, 2.77], "N25": [8.17, 10.1, 2.03], "N26": [4.64, 6.51, 2.17], "N27": [5.17, 9.72, 3.69], "N28": [9.37, 2.07, 8.68], "N29": [5.74, 4.02, 1.01], "N30": [5.74, 1.39, 2.04], "N31": [5.2, 10.49, 7.02], "N32": [3.22, 2.82, 1.86], "N33": [2.08, 2.42, 10.16], "N34": [2.97, 1.57, 7.5], "N35": [4.16, 4.04, 8.75], "N36": [0.48, 3.46, 2.01], "N37": [10.99, 0.88, 2.86], "N38": [0.36, 0.39, 8.91], "N39": [8.87, 3.8, 0.54], "N40": [10.94, 6.4, 10.22], "N41": [3.0, 8.14, 3.52], "N42": [2.31, 6.0, 8.01], "N43": [2.71, 6.46, 5.18], "N44": [4.73, 4.79, 3.91], "N45": [5.19, 7.09, 4.96], "N46": [8.89, 6.88, 6.83], "N47": [2.33, 7.55, 10.11], "N48": [9.02, 7.32, 1.6], "N49": [9.65, 6.61, 4.09], "N50": [7.03, 9.1, 5.88], "N51": [7.68, 1.71, 10.8], "N52": [6.64, 2.66, 8.36], "N53": [9.05, 9.47, 7.54], "N54": [0.88, 6.53, 1.98], "N55": [0.31, 5.39, 5.89], "N56": [9.08, 8.6, 9.98], "N57": [6.46, 8.27, 0.68], "N58": [6.57, 10.36, 9.38], "N59": [4.82, 1.87, 10.21], "N60": [4.96, 6.52, 9.99], "N61": [7.26, 7.85, 3.43], "N62": [4.25, 1.96, 4.33], "N63": [1.7, 2.18, 4.42], "N64": [8.2, 1.24, 6.52], "Si65": [0.89, 9.34, 6.56], "Si66": [2.95, 9.13, 10.43], "Si67": [10.32, 6.74, 5.67], "Si68": [1.88, 3.47, 0.88], "Si69": [6.73, 0.32, 6.06], "Si70": [2.07, 5.41, 6.33], "Si71": [3.76, 9.37, 2.68], "Si72": [5.75, 5.49, 5.22], "Si73": [10.85, 1.45, 8.01], "Si74": [4.27, 3.53, 5.05], "Si75": [6.41, 1.53, 9.67], "Si76": [9.79, 2.87, 1.7], "Si77": [5.62, 3.99, 7.84], "Si78": [1.17, 6.35, 0.41], "Si79": [3.48, 2.45, 9.13], "Si80": [1.11, 10.22, 2.11], "Si81": [9.62, 10.22, 3.07], "Si82": [3.46, 5.54, 9.41], "Si83": [9.39, 6.96, 10.65], "Si84": [1.24, 7.14, 8.8], "Si85": [6.53, 6.42, 9.26], "Si86": [8.01, 6.3, 3.68], "Si87": [8.48, 1.75, 4.43], "Si88": [5.54, 5.07, 2.37], "Si89": [2.92, 1.78, 3.28], "Si90": [7.44, 4.7, 0.83], "Si91": [7.69, 8.43, 1.91], "Si92": [6.12, 8.46, 4.52], "Si93": [4.84, 7.47, 0.77], "Si94": [11.19, 2.34, 3.77], "Si95": [7.95, 5.44, 6.74], "Si96": [9.18, 2.37, 10.31], "Si97": [10.43, 7.3, 2.68], "Si98": [4.79, 2.54, 1.08], "Si99": [10.35, 3.78, 6.24], "Si100": [3.87, 6.66, 3.83], "Si101": [8.17, 2.56, 7.61], "Si102": [7.41, 8.99, 9.97], "Si103": [7.93, 8.29, 7.11], "Si104": [7.45, 1.14, 1.7], "Si105": [10.16, 9.35, 8.9], "Si106": [2.25, 8.09, 5.03], "Si107": [3.48, 10.44, 7.3], "Si108": [5.49, 0.96, 3.66], "Si109": [2.04, 2.47, 6.17], "Si110": [0.99, 1.05, 10.33], "Si111": [9.46, 0.06, 6.2], "Ca112": [5.44, 9.52, 8.44]}}, "gap_in_hse06_ev": 3.91, "gap_in_r2scan_ev": 3.02, "levels": [{"charges": "0/−1", "above_valence_edge_in_hse06_ev": 2.86, "below_conduction_edge_in_hse06_ev": 1.06, "above_valence_edge_in_r2scan_ev": 1.71, "notes_on_hse06": ["Here a carrier lies mainly on the film's atoms beyond the defect's first neighbours at charge 0, in a trap that the film has anyway or that the defect made."]}, {"charges": "−1/−2", "above_valence_edge_in_hse06_ev": 0.84, "below_conduction_edge_in_hse06_ev": 3.07, "above_valence_edge_in_r2scan_ev": 0.57, "notes_on_hse06": ["Here the spin changes on the atoms beside the Ca, and hardly on the Ca itself."]}, {"charges": "0/−2", "above_valence_edge_in_hse06_ev": 1.85, "below_conduction_edge_in_hse06_ev": 2.07, "above_valence_edge_in_r2scan_ev": 1.14, "notes_on_hse06": ["Here a carrier lies mainly on the film's atoms beyond the defect's first neighbours at charge 0, in a trap that the film has anyway or that the defect made."]}], "vertical_levels": [{"from_charge": "−1", "to_charge": "−2", "above_valence_edge_in_hse06_ev": 1.81, "below_conduction_edge_in_hse06_ev": 2.11}], "states_in_hse06": [{"charge": "0", "unpaired_electrons": 0, "carriers": "some trapped elsewhere in the film", "lowest_of_the_charges_tried_at_fermi_levels": "below 1.85 eV", "formation_energy_in_r2scan_ev": -1.04, "correction_included_in_hse06_ev": 0.03, "bonds_of_the_added_Ca": "N at 2.46, N at 2.66, N at 2.69, N at 2.72, N at 2.72, N at 2.74 Å", "new_bonds_between_anions": ["N51–N58 at 1.46 Å"], "trapped_pairs": [{"what": "two holes, in a new bond", "mainly_on": [{"atom": "N51", "from_the_added_atom_angstrom": 5.9, "bonds": "N at 1.46, Si at 1.72, Si at 1.75 Å"}, {"atom": "N58", "from_the_added_atom_angstrom": 4.5, "bonds": "N at 1.46, Si at 1.75, Si at 1.75 Å"}]}], "other_minima": [{"uncorrected_energy_over_this_in_hse06_ev": 1.98, "unpaired_electrons": 2}, {"uncorrected_energy_over_this_in_hse06_ev": 2.15, "unpaired_electrons": 2}], "unpaired_electrons_tried_in_either_method": [0, 2], "starts": {"HSE06": 5, "r²SCAN": 16}, "largest_force_ev_per_angstrom": 0.037, "relaxed_positions_of_atoms_that_moved_over_0.15_angstrom": {"N14": [2.71, 9.41, 6.3], "N19": [3.52, 9.65, 8.93], "N20": [6.89, 8.06, 8.61], "N31": [5.34, 10.97, 7.42], "N39": [8.71, 3.53, 0.52], "N50": [6.84, 9.16, 6.0], "N51": [7.73, 1.24, 10.68], "N58": [7.08, 10.76, 9.79], "N59": [4.74, 1.79, 10.01], "Si69": [6.7, 0.42, 6.18], "Si75": [5.96, 1.22, 8.93], "Si76": [9.75, 2.71, 1.67], "Si96": [9.15, 2.13, 10.27], "Si98": [4.81, 2.43, 0.92], "Si104": [7.43, 0.99, 1.69], "Si107": [3.56, 10.53, 7.53], "Ca112": [4.45, 7.81, 7.59]}}, {"charge": "−1", "unpaired_electrons": 1, "carriers": "on or beside the defect", "formation_energy_in_r2scan_ev": 0.68, "correction_included_in_hse06_ev": 0.09, "bonds_of_the_added_Ca": "N at 2.35, N at 2.45, N at 2.49, N at 2.62, N at 2.79 Å", "atoms_with_most_spin": [{"atom": "N19", "spin": 0.81, "from_the_added_atom_angstrom": 2.5, "bonds": "Si at 1.78, Si at 1.81, Ca at 2.45 Å"}], "other_minima": [{"uncorrected_energy_over_this_in_hse06_ev": -0.34, "unpaired_electrons": 1, "carriers": "some trapped elsewhere in the film"}, {"uncorrected_energy_over_this_in_hse06_ev": 0.59, "unpaired_electrons": 1, "carriers": "some trapped elsewhere in the film"}], "unpaired_electrons_tried_in_either_method": [1], "starts": {"HSE06": 4, "r²SCAN": 11}, "largest_force_ev_per_angstrom": 0.041, "relaxed_positions_of_atoms_that_moved_over_0.15_angstrom": {"N19": [3.46, 9.72, 8.87], "N20": [7.05, 7.82, 8.53], "N31": [5.04, 10.69, 6.77], "N58": [6.57, 10.29, 9.16], "Si75": [6.39, 1.36, 9.58], "Si85": [6.67, 6.34, 9.29], "Si102": [7.33, 8.99, 9.81], "Si107": [3.49, 10.59, 7.29], "Ca112": [4.98, 8.33, 7.55]}}, {"charge": "−2", "unpaired_electrons": 0, "lowest_of_the_charges_tried_at_fermi_levels": "above 1.85 eV", "formation_energy_in_r2scan_ev": 1.25, "correction_included_in_hse06_ev": 0.59, "bonds_of_the_added_Ca": "N at 2.31, N at 2.35, N at 2.43, N at 2.66, N at 2.72, N at 2.90 Å", "unpaired_electrons_tried_in_either_method": [0], "starts": {"HSE06": 2, "r²SCAN": 7}, "largest_force_ev_per_angstrom": 0.017, "relaxed_positions_of_atoms_that_moved_over_0.15_angstrom": {"N19": [3.41, 9.81, 8.88], "N20": [7.09, 7.81, 8.56], "N31": [5.01, 10.72, 6.76], "N34": [2.87, 1.69, 7.5], "N50": [6.94, 9.08, 6.0], "N58": [6.6, 10.28, 9.16], "Si69": [6.62, 0.35, 6.15], "Si75": [6.38, 1.34, 9.58], "Si85": [6.68, 6.33, 9.29], "Si107": [3.45, 10.58, 7.37], "Ca112": [5.04, 8.52, 7.78]}}]}